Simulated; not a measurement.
{"formula": "RbNbF6", "space_group": "R-3", "property": "lattice thermal conductivity", "of": {"temperature_K": 300}, "method": {"name": "the phonons' Boltzmann equation with three-phonon, four-phonon and isotope scattering, and wave-like tunnelling between branches, on forces from r²SCAN", "program": "The DFT code, phono3py 4.13 and FourPhonon 1.3, with our own scripts for the force constants", "known_error": "In our tests near 300 K, some in PBEsol, crystals that were too anharmonic for this method or had imaginary modes came out at 0.3 to 4 times the measured value."}, "notes": ["The crystal is taken as perfectly ordered, and any mixing of its elements on one kind of site, as in a solid solution, would usually lower the conductivity, and greatly if their masses differ widely.", "Wavevectors q are in the reciprocal axes of the conventional cell.", "The remaining notes are on the crystal's structure and ground state.", "The gap of a halide in r²SCAN is typically 25 to 35% too narrow, by our tests."], "caution": "Some of these results are doubtful; see the notes after them.", "structure": {"cell": {"a": 7.621, "c": 7.728}, "sites": [["Rb", "3a", 0, 0, 0], ["Nb", "3b", 0, 0, 0.5], ["F", "18f", 0.0595, 0.2248, 0.6457]], "relaxed_in": "r²SCAN", "starting_structure": "a calculated one, made by putting other elements into a structure from the Materials Project or the Crystallography Open Database and relaxing it with the learned potential PET-OMat"}, "values": {"conductivity_W_per_m_K": null}, "ground_state": {"method": "r²SCAN", "program": "dft", "energy_above_hull_meV_per_atom": 0, "magnetic_order": "none"}, "notes_on_the_results": {"notes": ["The conductivity isn't settled, since at 300 K the calculated widths of its phonons are on average 24.9% of their frequencies, counting none as over 100%, and we trust this perturbation theory only up to 8%. Without four-phonon scattering, whose calculated rates are unsure once they are so high, the mean width would be 9.3%. The fitted force constants give no imaginary phonon.", "The solution itself came to 0.61 W/(m K), as a mean over directions. That and the figures below may be far off, and count as no values. In our tests, crystals that were too anharmonic mostly came out at 0.4 to 0.9 times their measured conductivities, but CuI at 4 times. The force constants were fitted to the forces in 170 randomly displaced supercells, with Born charges found by perturbation theory with r²SCAN.", "By direction, the solution came to 0.61 W/(m K) in the plane of a and b, and 0.60 along c.", "The heat capacity is 2.15 MJ/(m³ K). In displacements as large as classical thermal motion's, the cubic forces are 20% of the harmonic ones. The strongest bonds set that figure, which says little of a loosely held atom. Over all the modes, most of which carry little heat, the phonons' widths are on average 24.9% of their frequencies, and would be 9.3% without four-phonon scattering. Four-phonon collisions make 46% of the scattering of those that carry the heat.", "Half of the heat is carried by phonons below 38 cm⁻¹, and nine tenths below 259, in a spectrum that reaches 690 and whose widest gap runs from 278 to 551. Half is carried by free paths of over 2.0 nm, in modes that hold 2.3% of the heat capacity. Half is carried by phonons that are faster than 1.7 km/s, and half by those that live longer than 1.2 ps. These medians follow whichever modes still carry the heat, so more scattering can raise them.", "By frequency, in steps of 100 cm⁻¹ from zero, the shares of the heat are 82, 1, 8, 0, 0, 2 and 7%. By branch, counted from the lowest at each wavevector, the first 6 carry 29, 21, 23, 2, 3 and 1%, and the other 18 together 20%.", "These are the 8 modes with the largest shares of the heat on this mesh of 1,701 wavevectors, each with its number of equivalent wavevectors, its frequency, speed and lifetime, and their joint share: branch 3 at q = (1/9, 0, 0), ×6, 18 cm⁻¹, 3.1 km/s, 5.8 ps, 3.5%; branch 2 at q = (1/9, 0, 0), ×6, 11 cm⁻¹, 1.9 km/s, 9.9 ps, 2.4%; branch 3 at q = (1/9, 0, 1/7), ×6, 21 cm⁻¹, 2.5 km/s, 4.4 ps, 1.7%; branch 1 at q = (0, 1/9, 1/7), ×6, 13 cm⁻¹, 1.8 km/s, 8.0 ps, 1.5%; branch 1 at q = (1/9, 0, 0), ×6, 6 cm⁻¹, 1.1 km/s, 19 ps, 1.5%; branch 3 at q = (0, 1/9, 1/7), ×6, 21 cm⁻¹, 2.5 km/s, 3.3 ps, 1.3%; branch 1 at q = (1/9, 0, 1/7), ×6, 13 cm⁻¹, 1.7 km/s, 5.8 ps, 1.1%; branch 3 at q = (1/9, 1/9, 0), ×6, 30 cm⁻¹, 3.0 km/s, 1.9 ps, 0.9%. The modes nearest Γ also stand for the longer waves that the mesh misses, so their shares, and those of the lowest frequencies, depend on the mesh. The four-phonon rates are sampled at random, so the lifetime and share of a mode that is scattered mostly that way can be far off.", "It would be 75% higher without four-phonon scattering, the same with one isotope of each element, and the same by relaxation times. Tunnelling between modes gives 52% of it, or 0.32 W/(m K), which is left out of the shares of the heat above. Our own correction for the longest sound waves, which phono3py's mesh samples poorly, gives 3% of the conductivity. In grains of 100 nm, whose walls scatter every phonon, it is 0.60 W/(m K), or 98% as much. That includes 0.32 W/(m K) of tunnelling, which was calculated again with the walls' scattering added to the modes' widths. Of the heat in those grains, tunnelling aside, half is carried below 39 cm⁻¹ and nine tenths below 263, and the lowest three branches carry 72%. Tunnelling isn't calculated again for the mean values without four-phonon scattering and with one isotope of each element, but is held at 0.32 W/(m K).", "By the fitted force constants, the lowest optical mode at Γ is 77 cm⁻¹, moving the atoms mostly along c, with 70% of its kinetic energy on Rb and 22% on F; and the lowest mode of the waves that double the cell, at q = (0, 1/2, 1), is 34 cm⁻¹, moving the atoms mostly along c, with 36% of its kinetic energy on Rb, 34% on F and 30% on Nb. Under 40 cm⁻¹ the fit can be off by tens of cm⁻¹, and can hide a weak instability. A mode can be low because its atoms are heavy, so these shares needn't show which atom is held most loosely.", "At 300 K its phonons are strongly damped. Heat then also shifts their frequencies, which is left out, and can change the value by a third or more.", "A separate calculation of its harmonic spectrum, by frozen waves, found no imaginary mode at its own wavevectors."]}, "run_times": {"this_property": ["Drawing of randomly displaced supercells: 2 s on 4 vCPUs (AMD EPYC).", "r²SCAN single point, 174 runs: from 4 s (24 atoms, 6 k-points) to 44 s (32 atoms, 12 k-points) on 4 vCPUs, summing to 39 min.", "r²SCAN DFPT permittivity and Born charges with their ground state (8 atoms, 81 k-points, further k-points of its own for the field's response): 10 s on 4 vCPUs (Intel Xeon 6975P-C).", "phono3py and FourPhonon, phonon Boltzmann transport with three-phonon scattering and randomly sampled four-phonon processes, after a fit of force constants to given forces (8 atoms, 1,701 three-phonon q-points): 6.0 min on 16 vCPUs (AMD EPYC).", "Together these used 4.2 vCPU-hours."]}}